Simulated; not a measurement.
{"formula": "SrMnCl4", "space_group": "I4_1/amd", "property": "band gap", "method": {"name": "HSE06, without phonons or spin–orbit coupling", "program": "dft"}, "notes": ["Excitations within a partly filled d shell can absorb light far below this gap.", "The remaining notes are on the crystal's structure and ground state.", "r²SCAN+U+rVV10 can choose the wrong magnetic order, or give one to a crystal that really has none."], "caution": "The crystal's structure or ground state is in some doubt; see the notes after the results.", "structure": {"origin_choice": 2, "cell": {"a": 9.218, "c": 8.382}, "sites": [["Sr", "4a", 0, 0.75, 0.125], ["Mn", "4b", 0, 0.25, 0.375], ["Cl", "16h", 0, 0.0622, 0.1845]], "relaxed_in": "r²SCAN+U+rVV10 (U = 1.7 eV on Mn)", "starting_structure": "a calculated one from the Alexandria database"}, "values": {"band_gap_eV": 5.72, "gap_type": "direct", "valence_top_at": "Γ", "conduction_bottom_at": "Γ", "least_direct_gap_eV": 5.72, "sizes_of_the_largest_moments_within_atomic_spheres_μB": {"Mn": 4.34}}, "ground_state": {"method": "r²SCAN+U+rVV10", "program": "dft", "energy_above_hull_meV_per_atom": 77, "band_gap_eV": 4.88, "magnetic_order": "antiferromagnetic"}, "notes_on_the_results": {"notes": ["The remaining notes are on the crystal's structure and ground state.", "Another structure of this formula, one from Alexandria in space group I4_1/a, lies 54 meV per atom below the crystal."], "on_the_method": {"known_error": "We have no test on such salts of divalent manganese, and in our tests on ten ionic halides without moments, to which it gave 4 to 6 eV, HSE06 was 1.1 to 2.6 eV narrower than the measured band gap."}}, "run_times": {"this_property": ["HSE06 single point with band energies (12 atoms, 3×3×3 k-mesh, bands at 6 k-points, spin-polarised): 49 s on 16 vCPUs (Intel Xeon)."]}}